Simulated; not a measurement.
{"formula": "CuCdGaS3", "space_group": "Cm", "property": "self-trapping of a carrier as a small polaron", "of": {"carrier": "hole"}, "method": {"name": "r²SCAN supercell at one k-point, searched from several distortions in PBEsol, with the carrier's self-interaction avoided by taking its energy from an orbital of the distorted, neutral cell and its forces from a run with a twentieth of it", "program": "VASP 6.6.1, with our DFT code for the permittivities", "known_error": "In 34 cases in oxides and halides, of which only three were free holes, it agreed with measurement on whether a carrier traps itself."}, "notes": ["A starting distortion around a single atom was calculated for Cu and S, and for no other element.", "Only a few of the crystal's bonds and sites were distorted, so a trap elsewhere isn't ruled out.", "The remaining notes are on the crystal's structure and ground state.", "r²SCAN puts Cu's and Ag's filled d levels too high, so such a compound's gap is typically 0.6 to 1.1 eV too narrow, and can close."], "values": {"trapping_energy_eV": 0.0}, "structure": {"cell": {"a": 12.859, "b": 3.847, "c": 5.548, "beta": 115.39}, "sites": [["Cu", "2a", 0, 0, 0], ["Cd", "2a", 0.3315, 0, 0.3166], ["Ga", "2a", 0.6579, 0, 0.6318], ["S", "2a", 0.1497, 0, 0.87], ["S", "2a", 0.5075, 0, 0.2279], ["S", "2a", 0.8307, 0, 0.6121]], "relaxed_in": "r²SCAN", "starting_structure": "a calculated one, made by putting other elements into a structure from the Materials Project or the Crystallography Open Database and relaxing it with the learned potential PET-OMat"}, "ground_state": {"method": "r²SCAN", "program": "our DFT code", "energy_above_hull_meV_per_atom": 28, "magnetic_order": "none"}, "notes_on_the_results": {"notes": ["The supercell has 48 atoms, and its images lie 9.5 Å apart. In that cell, at one mean-value k-point, away from Γ, VASP relaxed seven starting distortions with PBEsol, in which none bound the hole, and then the likeliest of them with r²SCAN. In r²SCAN, at that k-point, the undistorted cell's highest filled orbital is 73% on Cu and 25% on S, counting only what lies within spheres about the atoms.", "No self-trapped hole was found. From the likeliest starting structure it spread too far to count as localised in both functionals, even when the forces that it exerts on the atoms were artificially increased. So the trapping energy is given as 0. A large polaron, wider than the cell, isn't ruled out."]}, "run_times": {"this_property": ["Our DFT code, r²SCAN single point (6 atoms, 64 k-points): 9 s on 4 vCPUs (AMD EPYC).", "Our DFT code, r²SCAN DFPT Γ-point phonons, permittivity and Born charges with their ground state (6 atoms, 320 k-points, further k-points of its own for the field's response): 63 s on 16 vCPUs (AMD EPYC).", "pydefect, finite-size charge corrections, 3 runs: 2 to 3 s each on 4 vCPUs (AMD EPYC), summing to 7 s."]}}